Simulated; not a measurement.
{"material": "amorphous As₄₂Sb₁₇Se₂₉Te₁₂", "family": "selector and phase-change alloys", "design": {"base": "As", "second": "Sb", "second_percent": 17, "third": "Te", "third_percent": 12, "fourth": "Se", "fourth_percent": 29}, "nominal_atomic_percent": {"As": 42.0, "Sb": 17.0, "Se": 29.0, "Te": 12.0}, "method": "One cell of this glass, which learned potentials quenched from the melt and DFT then relaxed. One cell's values scatter about the glass's. The melts were cooled under a load, which was chosen to bring six trial glasses near their measured densities. So fast a quench leaves more disorder than a real glass has, and the composition may really crystallise or unmix. VASP then calculated the cells in r²SCAN+rVV10 at one k-point, without spin. A cell counts as relaxed if no force is over 0.15 eV/Å. A learned potential proposes how the ions follow a strain or a field, and directions in which it slides are pinned. That can leave one cell's modulus a fifth too high. The moduli are Voigt's averages, an upper bound. Neighbours are counted within 0.4 Å of the sum of their covalent radii but not across four-membered rings, and their means are over the atoms. The mean bond length averages each kind of bond's median. The formation energy is from the elements' crystals and molecules, whose runs had their own cutoff and k-meshes, with no correction. The electrons' responses are plain r²SCAN's. The spectrum is of independent electrons on a finer mesh, with the empty bands raised by HSE06's shift. Tauc's line is fitted where α is 100,000 to 400,000 per cm. The index is at 1550 nm, from that spectrum alone. The index leaves out the defects' absorption, below the Tauc gap or under 0.25 eV in r²SCAN. A nearly gapless cell's index can be a fifth from the others'.", "check_against_measurements": {"summary": "Against measurements on chalcogenide films and glasses, this method's mean error, and its root-mean-square error in a change, were: density 3% low and 4% (32 cases, and 1 with no value); Young's modulus 14% low and 20% (32 cases); index 7% high and 11% (18 cases); dielectric constant κ 4% high and 24% (8 cases, and 2 with no value); Tauc gap 22% low and 29% (27 cases). Over amorphous materials of all sorts, they were 1% high and 2% for 50 bond lengths, and 1% high and 13% for 53 coordination numbers. Between like materials the Tauc gap did no better than predicting no change. There were too few cases to judge dielectric constant κ. No formation energy or thermal conductivity was compared.", "properties": {"density": {"bar": "met", "least_change_taken_as_resolved": "10%"}, "Young's modulus": {"bar": "missed, with an error in a change of 20%, against a bar of 13% and 44% for predicting no change", "least_change_taken_as_resolved": "22%"}, "refractive index": {"bar": "missed, with an error in a change of 11%, against a bar of 3.5% and 22% for predicting no change", "least_change_taken_as_resolved": "13%"}, "mean bond length": {"bar": "missed, with an error in a change of 2.7% among films, against a bar of 2% and 22% for predicting no change", "least_change_taken_as_resolved": "4%"}, "mean coordination number": {"bar": "missed, with an error in a change of 13% (15% among films), against a bar of 10% and 69% for predicting no change", "least_change_taken_as_resolved": "17%"}}, "failed": {"Tauc gap, between like materials": "an error in a change of 29%, against a bar of 9% and 24% for predicting no change"}}, "atoms_in_the_cell": {"As": 41, "Sb": 17, "Se": 29, "Te": 12}, "density_g_per_cm3": 4.905, "youngs_modulus_gpa": 16.1, "mean_coordination": 2.667, "mean_bond_length_angstrom": 2.576, "formation_energy_ev_per_atom": -0.004, "refractive_index": 3.474, "tauc_gap_ev": 1.075, "bulk_modulus_gpa": 14.005, "shear_modulus_gpa": 6.153, "electronic_dielectric_constant": 11.167, "hse06_gap_between_levels_at_gamma_ev": 1.257, "failures": [], "structure_from_the_learned_potential": {"cubic_cell_side_angstrom": 14.39, "positions_angstrom": {"As": [[6.306, 5.654, 6.113], [2.337, 13.381, 1.292], [5.964, 0.183, 10.891], [4.568, 12.731, 9.897], [13.639, 1.071, 9.234], [2.452, 4.168, 2.577], [2.121, 0.864, 2.899], [7.876, 12.733, 7.29], [7.626, 13.094, 11.886], [2.436, 13.742, 10.612], [7.55, 9.227, 5.153], [13.769, 4.369, 13.021], [7.265, 12.43, 14.251], [9.729, 13.938, 11.103], [4.801, 3.958, 5.064], [14.253, 13.462, 1.08], [1.054, 2.653, 12.173], [4.24, 6.92, 2.69], [6.327, 7.268, 4.307], [2.278, 0.441, 7.044], [6.355, 1.859, 14.119], [4.857, 12.487, 13.794], [4.631, 0.427, 12.917], [0.955, 2.832, 9.709], [3.015, 4.092, 12.732], [4.908, 4.521, 2.673], [12.808, 5.374, 10.941], [10.013, 11.554, 7.736], [5.62, 10.799, 5.307], [0.518, 6.59, 13.193], [8.237, 4.193, 5.505], [6.697, 2.336, 4.96], [13.051, 2.036, 1.391], [4.759, 11.09, 11.717], [14.027, 0.534, 3.06], [7.086, 10.9, 10.872], [10.53, 5.368, 11.966], [10.662, 1.364, 1.907], [2.129, 5.974, 11.461], [2.908, 1.363, 9.262], [7.935, 6.476, 2.627]], "Sb": [[0.296, 9.627, 0.223], [10.155, 7.026, 7.791], [10.978, 2.778, 7.474], [11.422, 9.077, 2.544], [11.022, 4.189, 3.853], [6.143, 1.77, 7.494], [2.594, 11.397, 3.109], [13.537, 6.84, 5.041], [13.682, 11.512, 11.24], [10.433, 9.091, 11.95], [5.91, 6.001, 11.464], [10.899, 13.006, 4.527], [4.024, 8.975, 8.239], [13.616, 9.505, 6.225], [1.521, 6.188, 8.073], [5.57, 7.86, 0.447], [11.095, 13.484, 13.39]], "Se": [[7.83, 8.614, 1.609], [13.692, 1.555, 6.789], [2.682, 9.596, 1.24], [13.242, 13.97, 11.982], [4.716, 3.718, 11.056], [9.38, 6.776, 10.305], [5.224, 11.211, 2.966], [10.539, 7.068, 13.656], [3.748, 9.319, 5.681], [3.829, 7.58, 11.872], [6.448, 5.569, 13.964], [11.639, 2.308, 9.933], [1.361, 8.757, 8.524], [13.704, 7.883, 2.556], [11.605, 13.249, 6.991], [10.428, 11.758, 10.073], [7.861, 9.379, 12.537], [1.326, 11.215, 12.83], [13.508, 7.634, 11.431], [1.644, 6.37, 5.424], [9.611, 3.514, 1.76], [2.404, 2.329, 1.024], [4.12, 6.364, 8.209], [8.312, 12.672, 4.933], [11.373, 10.89, 13.753], [10.545, 1.267, 4.325], [2.244, 6.073, 1.201], [8.427, 0.58, 7.941], [11.264, 9.985, 5.012]], "Te": [[7.433, 8.921, 7.725], [8.511, 4.125, 8.135], [13.723, 11.266, 2.377], [1.491, 2.807, 6.119], [13.381, 4.439, 2.323], [0.94, 12.245, 9.034], [8.429, 2.022, 12.581], [10.114, 6.908, 4.078], [12.212, 8.907, 8.556], [7.127, 0.066, 1.48], [12.427, 5.237, 7.545], [4.614, 14.191, 6.124]]}}, "structure_relaxed_by_dft": {"cubic_cell_side_angstrom": 14.477, "positions_angstrom": {"As": [[6.365, 5.702, 6.238], [2.458, 13.539, 1.634], [6.094, 0.198, 11.061], [4.692, 12.887, 9.981], [13.79, 1.161, 9.067], [2.321, 4.238, 2.758], [1.674, 0.879, 3.141], [7.955, 12.832, 7.445], [7.754, 13.192, 12.139], [2.555, 13.874, 10.708], [7.598, 9.319, 5.191], [13.729, 4.309, 13.029], [7.14, 12.374, 14.456], [9.879, 13.97, 11.213], [4.775, 4.041, 5.222], [0.108, 13.451, 0.785], [1.005, 2.626, 12.255], [4.087, 7.016, 2.739], [6.28, 7.364, 4.433], [2.417, 0.637, 7.09], [6.385, 1.794, 14.362], [4.789, 12.542, 13.843], [4.688, 0.442, 13.032], [1.006, 2.859, 9.781], [2.965, 4.064, 12.922], [4.769, 4.588, 2.803], [12.975, 5.52, 10.948], [10.174, 11.748, 7.732], [5.625, 10.844, 5.591], [0.399, 6.56, 13.399], [8.132, 4.236, 5.235], [6.564, 2.318, 5.008], [12.853, 1.924, 1.138], [4.834, 11.168, 11.748], [13.727, 0.283, 2.744], [7.192, 11.092, 10.958], [10.62, 5.348, 11.801], [10.377, 1.406, 1.576], [2.053, 5.954, 11.669], [3.007, 1.433, 9.364], [7.866, 6.54, 2.73]], "Sb": [[0.495, 9.622, 0.201], [10.31, 7.262, 7.709], [11.443, 2.937, 7.097], [11.558, 9.031, 2.538], [10.937, 4.087, 3.8], [6.295, 1.834, 7.617], [2.51, 11.454, 3.356], [13.608, 6.588, 5.106], [14.026, 11.49, 11.238], [10.45, 9.05, 11.851], [5.858, 6.032, 11.66], [10.829, 13.17, 4.447], [4.018, 9.01, 8.454], [13.678, 9.346, 6.096], [1.604, 6.183, 8.254], [5.47, 7.884, 0.506], [11.355, 13.377, 13.376]], "Se": [[7.738, 8.654, 1.649], [14.091, 1.86, 6.723], [2.824, 9.807, 1.371], [13.372, 13.943, 11.804], [4.656, 3.761, 11.208], [9.408, 6.729, 10.159], [5.151, 11.438, 3.296], [10.386, 6.995, 13.535], [3.78, 9.321, 5.875], [3.772, 7.608, 12.03], [6.265, 5.547, 14.192], [11.726, 2.373, 9.644], [1.423, 8.749, 8.771], [13.865, 8.0, 2.579], [11.682, 13.48, 6.867], [10.625, 11.887, 10.097], [7.896, 9.377, 12.469], [1.469, 11.44, 13.002], [13.558, 7.764, 11.677], [1.692, 6.476, 5.592], [9.54, 3.64, 1.618], [2.293, 2.3, 1.306], [4.21, 6.398, 8.332], [8.283, 12.677, 5.06], [11.44, 10.816, 13.71], [10.118, 1.194, 4.03], [2.113, 6.132, 1.307], [8.565, 0.61, 7.949], [11.402, 10.024, 4.974]], "Te": [[7.718, 9.014, 7.794], [8.876, 4.236, 7.725], [13.829, 11.365, 2.129], [2.145, 3.147, 6.229], [13.363, 4.153, 2.374], [1.2, 12.306, 9.091], [8.515, 2.014, 12.903], [10.164, 6.872, 4.034], [12.369, 9.112, 8.566], [7.071, 14.389, 1.588], [12.776, 5.386, 7.658], [4.767, 14.237, 6.415]]}}, "run_times": ["melt and quench on a learned NEP in LAMMPS, and an anneal on PET-MAD-S 1.6, 6 runs (99 to 101 atoms): 1,649 to 1,862 s each on 4 vCPUs (AMD EPYC).", "r²SCAN+rVV10 relaxation in VASP, 6 runs (99 to 101 atoms): 368 to 2,104 s each on 16 vCPUs (AMD EPYC, Intel Xeon).", "r²SCAN response to a field in VASP, 3 runs (99 to 101 atoms): 1,541 to 5,439 s each on 16 vCPUs (AMD EPYC, Intel Xeon).", "r²SCAN+rVV10 elastic constants in VASP, 6 runs (99 to 101 atoms): 744 to 1,152 s each on 16 vCPUs (AMD EPYC, Intel Xeon).", "HSE06 levels in VASP, 4 runs (99 to 101 atoms): 158 to 258 s each on 16 vCPUs (AMD EPYC, Intel Xeon).", "r²SCAN optical spectrum in VASP, 4 runs (99 to 101 atoms): 404 to 1,031 s each on 16 vCPUs (AMD EPYC, Intel Xeon).", "r²SCAN+rVV10 force constants in VASP (99 atoms): 457 s on 16 vCPUs (AMD EPYC).", "r²SCAN response to a field in VASP, with no result: 4,656 s on 16 vCPUs (Intel Xeon)."]}